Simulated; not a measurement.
{"material": "amorphous SiO₂/largely crystalline HfO₂ with an oxide layer of 50% Sr and 50% V", "family": "dipole layers between amorphous silica and largely crystalline hafnia", "design": {"dopant": "V", "codopant": "Sr", "share": 50}, "added_cations_1e14_per_cm2": {"Sr": 3.63, "V": 3.63}, "method": "Learned potentials made this structure. NEP89 quenched the two films, and PET-MAD relaxed them, and then, with every mass set to 25 u, melted the middle of the stack at 5000 K, held it at 3200 K for 4.5 ps, cooled it to 1400 K in 9 ps and then to 100 K, and relaxed it. r²SCAN at 500 eV (PAW, Γ point, dipole correction) then relaxed it for up to 12 steps, towards 0.12 eV/Å. Atoms tagged 0 stayed where the potentials put them, and those tagged 2 moved as one body. The undoped stacks' and crystalline oxides' values were calculated beforehand in the DFT code, with the same PAW files. A threshold shift is the vacuum step of a blank, which is the same stack with a layer of HfO₂, less this stack's.", "check_against_measurements": "This method missed its check: for six elements, differences between mean shifts were 0.32 V off, where 0.25 was allowed and predicting no change gives 0.44. That supports a large change's direction, and not its size. The other quantities are unchecked. Measured with Sr alone, in other stacks: the most negative of five caps of unknown dose (Kirsch et al., Applied Physics Letters, 2008), whose shifts were 0.25 to 0.6 V in size (Sivasubramani et al., VLSI Symposium 2007). No measured shift was compared for V.", "limits": "There is no silicon channel, gate metal or fixed charge, and the layer was put at the interface by hand. The potentials have no explicit long-range electrostatics. PET-MAD's energies favour large dipoles more than r²SCAN's do, so it probably exaggerates differences between layers. The slab's free faces can set its gap. The melt's height is fixed by an assumed volume for each oxide, which the added thickness mostly repeats.", "note": "This is one small glass. Its step scatters from glass to glass by 0.6 to 1.2 V, depending on the layer, so only the mean of many is a prediction. A state's shares are as the DFT code divides it among the atoms, and another division would give other shares.", "zero_of_the_shifts": "The blank only adds HfO₂ to HfO₂, which should shift nothing, yet its vacuum step lies 0.26 ± 0.05 V from that of the stack with no layer, for an unknown cause. So the zero of these shifts is unsure by about that much, and those from the blank were mostly more negative than the measured ones.", "threshold_shift_of_all_cells_V": {"mean": -0.648, "standard_error": 0.08, "cells": 126, "mean_from_the_stack_with_no_layer": -0.387}, "r2SCAN": {"vacuum_step_hafnia_less_silica_eV": -0.523, "slab_gap_eV": 2.458, "highest_filled_state_shares": {"O": 0.95, "Si": 0.0, "Hf": 0.04, "V": 0.0, "Sr": 0.0}, "lowest_empty_state_shares": {"O": 0.27, "Si": 0.03, "Hf": 0.0, "V": 0.7, "Sr": 0.0}, "threshold_shift_V": -1.001, "largest_force_left_eV_per_angstrom": 0.103, "dopants": {"Sr": {"effective_coordination_number": 5.58, "oxygen_bond_angstrom": 2.574, "share_of_its_oxygens_on_Si": 0.35, "share_of_its_oxygens_on_Hf": 0.65}, "V": {"effective_coordination_number": 3.61, "oxygen_bond_angstrom": 1.709, "share_of_its_oxygens_on_Si": 0.25, "share_of_its_oxygens_on_Hf": 0.5}}, "Si_O_Si_bridges": 43, "oxygens_on_one_Si": 10, "O_O_bonds": 0}, "structure_from_the_learned_potentials": {"cell_angstrom": [10.5, 10.5, 30.0], "elements": "O Si Si O O O Si O O O O Si O Si Si O Si Si O O O Si Si O O O O O O O O O Si O O O Si Si O O O Si O O O O Si O Si O Si O O O O Si O O Si Si O O Si Si O O Si O Si O O O Hf O O Hf O O Hf O O O Hf Hf Hf O O Hf O O Hf O O Hf O O O Hf O O O O O O Hf Hf O O O O O O O O O O O Hf Hf O O O O O O Hf Hf O O Hf O O Hf Hf Hf O O O O Hf O Hf Hf Hf V V O O O O O V Sr O O O O O O Sr O Sr O Sr V O", "tags": "1101111001111010111110111011011110010100000000110000011001111100100100001221221122211221221112221111111221112112122212211121221222112222211112211111111111111111111111", "positions_angstrom": [[3.758, 0.318, 12.133], [1.722, 8.036, 9.607], [0.545, 3.571, 9.044], [4.159, 8.223, 12.267], [1.577, 2.695, 9.928], [8.248, 5.367, 11.994], [5.252, 0.944, 12.353], [4.433, 6.752, 5.457], [5.133, 9.379, 5.953], [9.716, 9.6, 10.943], [4.86, 5.479, 9.696], [8.154, 6.884, 11.472], [8.94, 0.73, 13.516], [8.955, 9.348, 7.094], [5.728, 8.364, 12.675], [5.259, 4.156, 5.513], [10.434, 8.494, 11.853], [9.072, 2.268, 13.292], [0.864, 8.844, 13.145], [2.477, 9.24, 10.354], [8.224, 2.848, 12.017], [8.358, 6.497, 8.347], [3.756, 9.45, 11.262], [5.228, 2.246, 13.306], [3.273, 3.077, 15.028], [4.256, 7.725, 7.894], [8.656, 6.793, 9.922], [4.42, 6.836, 16.012], [6.817, 6.023, 8.271], [5.706, 1.348, 10.817], [1.308, 0.632, 11.701], [9.162, 7.689, 12.479], [5.908, 0.167, 9.684], [9.848, 2.943, 8.07], [9.446, 10.3, 8.308], [5.99, 7.59, 14.071], [4.066, 5.213, 5.891], [4.75, 3.367, 14.477], [5.896, 3.523, 7.923], [5.955, 1.586, 5.998], [10.474, 4.151, 5.78], [6.244, 3.152, 6.377], [1.408, 8.662, 8.13], [2.59, 8.597, 5.89], [10.284, 9.016, 6.168], [8.441, 7.936, 7.667], [8.484, 4.084, 11.012], [9.668, 1.478, 10.318], [6.064, 0.06, 6.611], [7.864, 3.404, 6.191], [1.165, 8.214, 6.597], [2.559, 4.74, 5.443], [1.379, 4.453, 7.946], [7.474, 10.356, 9.827], [4.947, 4.972, 14.057], [1.242, 4.994, 6.395], [0.971, 6.608, 6.426], [2.531, 6.643, 9.481], [5.506, 6.254, 14.976], [9.062, 0.047, 9.845], [5.027, 9.441, 10.25], [7.246, 4.101, 9.972], [9.262, 3.897, 6.855], [3.867, 6.323, 8.684], [9.264, 8.796, 18.724], [5.434, 0.229, 8.111], [4.122, 8.143, 6.296], [0.64, 7.576, 10.718], [6.134, 4.733, 8.984], [9.126, 5.378, 7.497], [7.634, 10.082, 6.454], [3.843, 5.244, 7.49], [2.115, 0.167, 20.33], [5.575, 7.679, 22.74], [5.573, 10.402, 22.546], [9.22, 10.114, 20.38], [9.074, 7.678, 22.738], [7.326, 5.192, 24.501], [3.798, 8.023, 17.474], [10.327, 4.022, 19.5], [9.077, 10.402, 22.547], [0.324, 2.752, 24.551], [9.074, 3.899, 24.128], [0.076, 2.124, 18.482], [7.043, 2.423, 19.366], [3.823, 5.193, 24.502], [9.072, 2.428, 22.738], [7.304, 7.729, 18.878], [3.823, 8.001, 24.553], [7.324, 2.751, 24.557], [9.121, 5.294, 20.481], [3.544, 9.062, 20.764], [9.381, 5.278, 16.168], [9.076, 9.148, 24.13], [0.325, 8.001, 24.553], [0.325, 10.443, 24.504], [7.024, 1.145, 20.955], [2.201, 7.618, 20.287], [0.57, 3.65, 17.193], [8.754, 6.066, 18.648], [7.384, 6.521, 20.87], [6.847, 5.752, 15.694], [5.173, 3.517, 19.389], [0.323, 5.193, 24.502], [2.075, 3.898, 24.128], [7.633, 3.956, 15.985], [3.805, 6.172, 20.936], [2.019, 1.841, 18.999], [7.324, 10.441, 24.504], [3.886, 1.09, 20.893], [6.842, 0.605, 16.158], [9.076, 5.152, 22.544], [0.247, 0.418, 17.378], [2.075, 10.401, 22.547], [5.575, 5.153, 22.545], [5.575, 2.428, 22.741], [8.854, 1.203, 19.181], [5.575, 3.899, 24.128], [7.324, 6.564, 23.028], [0.328, 1.148, 20.853], [5.299, 8.803, 18.789], [0.642, 9.136, 20.496], [2.075, 2.427, 22.739], [0.455, 6.371, 20.884], [3.824, 2.752, 24.554], [3.824, 1.312, 23.03], [5.673, 5.249, 20.303], [7.325, 8.0, 24.555], [2.073, 5.152, 22.545], [2.074, 9.148, 24.129], [7.092, 8.698, 17.033], [2.89, 6.745, 18.653], [0.323, 6.563, 23.027], [5.575, 9.149, 24.13], [0.323, 1.313, 23.028], [2.074, 7.679, 22.737], [3.824, 10.442, 24.505], [10.107, 8.437, 15.679], [4.478, 9.96, 16.597], [0.414, 8.993, 17.566], [0.576, 6.607, 17.647], [7.323, 1.313, 23.03], [3.824, 6.564, 23.027], [5.42, 10.147, 20.442], [0.591, 1.931, 11.25], [10.125, 5.264, 17.652], [5.93, 6.289, 18.69], [6.07, 10.012, 12.887], [2.231, 9.241, 18.58], [8.029, 3.223, 17.747], [1.159, 6.446, 14.5], [1.032, 8.038, 14.773], [8.066, 9.465, 14.726], [5.793, 3.137, 15.72], [5.782, 0.826, 18.644], [0.154, 2.731, 12.811], [7.499, 4.009, 20.49], [7.322, 9.178, 20.354], [9.988, 4.162, 10.268], [1.002, 4.012, 14.818], [6.732, 7.649, 11.608], [2.286, 4.063, 20.391], [2.122, 8.515, 16.044], [3.908, 2.095, 17.306], [6.059, 10.134, 17.217], [8.847, 3.191, 14.604]]}, "structure_after_r2SCAN": {"cell_angstrom": [10.5, 10.5, 30.0], "elements": "O Si Si O O O Si O O O O Si O Si Si O Si Si O O O Si Si O O O O O O O O O Si O O O Si Si O O O Si O O O O Si O Si O Si O O O O Si O O Si Si O O Si Si O O Si O Si O O O Hf O O Hf O O Hf O O O Hf Hf Hf O O Hf O O Hf O O Hf O O O Hf O O O O O O Hf Hf O O O O O O O O O O O Hf Hf O O O O O O Hf Hf O O Hf O O Hf Hf Hf O O O O Hf O Hf Hf Hf V V O O O O O V Sr O O O O O O Sr O Sr O Sr V O", "tags": "1101111001111010111110111011011110010100000000110000011001111100100100001221221122211221221112221111111221112112122212211121221222112222211112211111111111111111111111", "positions_angstrom": [[3.802, 0.228, 12.147], [1.718, 7.988, 9.586], [0.545, 3.571, 9.044], [4.227, 8.141, 12.261], [1.594, 2.653, 9.855], [8.261, 5.331, 11.984], [5.303, 0.857, 12.329], [4.433, 6.752, 5.457], [5.133, 9.379, 5.953], [9.718, 9.519, 10.9], [4.863, 5.482, 9.695], [8.19, 6.842, 11.451], [9.039, 0.578, 13.311], [8.955, 9.348, 7.094], [5.804, 8.305, 12.632], [5.259, 4.156, 5.513], [10.467, 8.44, 11.814], [9.175, 2.124, 13.192], [0.96, 8.784, 13.047], [2.521, 9.13, 10.365], [8.284, 2.804, 11.994], [8.358, 6.497, 8.347], [3.793, 9.363, 11.268], [5.342, 2.162, 13.254], [3.488, 3.024, 15.002], [4.256, 7.725, 7.894], [8.698, 6.748, 9.908], [4.651, 6.664, 15.922], [6.817, 6.023, 8.271], [5.694, 1.291, 10.784], [1.379, 0.508, 11.518], [9.201, 7.64, 12.466], [5.908, 0.11, 9.671], [9.848, 2.943, 8.07], [9.446, 10.3, 8.308], [6.152, 7.509, 13.988], [4.066, 5.213, 5.891], [4.95, 3.302, 14.417], [5.896, 3.523, 7.923], [5.955, 1.586, 5.998], [10.474, 4.151, 5.78], [6.244, 3.152, 6.377], [1.408, 8.662, 8.13], [2.59, 8.597, 5.89], [10.284, 9.016, 6.168], [8.441, 7.936, 7.667], [8.501, 4.05, 11.002], [9.672, 1.427, 10.294], [6.064, 0.06, 6.611], [7.864, 3.404, 6.191], [1.165, 8.214, 6.597], [2.559, 4.74, 5.443], [1.379, 4.453, 7.946], [7.471, 10.294, 9.818], [5.161, 4.88, 13.941], [1.242, 4.994, 6.395], [0.971, 6.608, 6.426], [2.506, 6.589, 9.441], [5.735, 6.14, 14.869], [9.054, -0.004, 9.844], [5.038, 9.376, 10.224], [7.259, 4.089, 9.96], [9.262, 3.897, 6.855], [3.867, 6.323, 8.684], [9.598, 8.652, 18.56], [5.434, 0.229, 8.111], [4.122, 8.143, 6.296], [0.624, 7.509, 10.664], [6.134, 4.733, 8.984], [9.126, 5.378, 7.497], [7.634, 10.082, 6.454], [3.843, 5.244, 7.49], [2.474, 0.025, 20.161], [5.942, 7.488, 22.572], [5.941, 10.211, 22.378], [9.535, 9.968, 20.211], [9.442, 7.488, 22.57], [7.694, 5.002, 24.333], [4.096, 7.915, 17.354], [10.653, 3.846, 19.352], [9.444, 10.211, 22.379], [0.691, 2.561, 24.383], [9.442, 3.709, 23.96], [0.411, 1.966, 18.342], [7.382, 2.263, 19.224], [4.191, 5.002, 24.333], [9.44, 2.237, 22.57], [7.644, 7.574, 18.709], [4.191, 7.81, 24.385], [7.692, 2.56, 24.388], [9.459, 5.131, 20.316], [3.898, 8.903, 20.591], [9.658, 5.128, 15.975], [9.443, 8.958, 23.962], [0.692, 7.81, 24.385], [0.693, 10.252, 24.336], [7.416, 0.954, 20.786], [2.537, 7.468, 20.175], [0.844, 3.476, 17.023], [9.098, 5.91, 18.477], [7.739, 6.355, 20.7], [7.113, 5.664, 15.522], [5.508, 3.364, 19.216], [0.691, 5.002, 24.333], [2.443, 3.708, 23.96], [7.882, 3.869, 15.884], [4.173, 6.004, 20.767], [2.357, 1.716, 18.853], [7.692, 10.251, 24.335], [4.253, 0.92, 20.712], [7.14, 0.48, 15.996], [9.444, 4.962, 22.376], [0.581, 0.277, 17.207], [2.443, 10.211, 22.378], [5.943, 4.962, 22.377], [5.943, 2.237, 22.573], [9.181, 1.048, 18.99], [5.943, 3.708, 23.96], [7.692, 6.373, 22.86], [0.662, 0.972, 20.665], [5.639, 8.638, 18.622], [0.993, 8.973, 20.286], [2.443, 2.236, 22.57], [0.813, 6.188, 20.714], [4.192, 2.561, 24.386], [4.192, 1.122, 22.861], [6.026, 5.087, 20.137], [7.693, 7.81, 24.387], [2.441, 4.962, 22.377], [2.442, 8.958, 23.961], [7.416, 8.566, 16.87], [3.182, 6.626, 18.517], [0.691, 6.372, 22.859], [5.943, 8.958, 23.962], [0.691, 1.122, 22.86], [2.442, 7.488, 22.569], [4.192, 10.252, 24.336], [10.366, 8.293, 15.589], [4.801, 9.794, 16.426], [0.749, 8.878, 17.434], [0.914, 6.39, 17.423], [7.691, 1.122, 22.862], [4.192, 6.373, 22.859], [5.769, 9.968, 20.283], [0.65, 1.827, 11.151], [10.422, 5.09, 17.464], [6.289, 6.116, 18.521], [6.135, 9.944, 12.826], [2.599, 9.157, 18.39], [8.316, 3.122, 17.616], [1.364, 6.34, 14.309], [1.263, 7.922, 14.64], [8.309, 9.267, 14.598], [6.03, 3.063, 15.622], [6.112, 0.669, 18.491], [0.257, 2.591, 12.715], [7.843, 3.84, 20.336], [7.659, 8.999, 20.192], [10.012, 4.141, 10.271], [1.218, 3.891, 14.674], [6.778, 7.62, 11.519], [2.609, 3.98, 20.191], [2.4, 8.377, 15.863], [4.253, 2.04, 17.242], [6.374, 9.997, 17.057], [9.026, 2.983, 14.541]]}, "run_times": ["melt and quench of 2 cells with the learned potential PET-MAD, 64 runs (166 atoms): 2,007 to 5,670 s each on 4 vCPUs (AMD EPYC, Intel Xeon).", "r²SCAN relaxation, 128 runs (166 atoms): 115 to 1,144 s each on 16 vCPUs (AMD EPYC, Intel Xeon).", "HSE06 single point, 4 runs (166 atoms): 723 to 1,045 s each on 16 vCPUs (AMD EPYC, Intel Xeon)."]}